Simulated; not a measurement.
{"series": "Guests put into the same voids of amorphous W₆₄B₂₀N₁₆, in which only the guest changes", "guest": "Ta", "host": "amorphous W₆₄B₂₀N₁₆", "what": "One extra Ta atom, put in turn into each cell's roomiest void and the roomiest that lies 4.5 Å or more from that, and the lowest way that was found out of the place in which it comes to rest. That can be the site of a host atom, which it has pushed away. These are single hops, often uphill or with neighbours moving too, and not a path across the film.", "method": "Plane-wave PAW DFT in our DFT code, in neutral cells at the host's own lattice, with a Gaussian smearing of 0.1 eV and no vibrational terms. r²SCAN relaxed the atoms to about 0.025 eV/Å, and ran climbing-image elastic bands to 0.06, at the one k-point (¼, ¼, ¼) and without the program's default test that a top has only one unstable direction. Its energies are single points with a search for lower electronic states, on a shifted 2×2×2 mesh, with a smooth cutoff centred on 510 eV, and are extrapolated to no smearing. PBEsol and RPBE have the same structures, scaled to the host's volume in that functional, with no relaxation or search of their own, so a very low barrier can come out negative. They start from r²SCAN's state, or for a foreign guest from V to Ni afresh, with a moment on it.", "search": "The learned potential PET-MAD-S 1.6 let the guest fall, up to six times, to any lower state that it found within 2 Å or behind a barrier under 0.3 eV. It then pulled it in up to 16 directions until it rested in a well 2 Å or more away, and relaxed up to six of those paths. r²SCAN ran up to four of the lowest. From r²SCAN's start, another learned potential then made bands to up to 32 points around the guest, and r²SCAN ran up to three of the lowest. Where r²SCAN met a lower start, both searches proposed again from there, for up to six rounds in all. r²SCAN's lowest band from the last start that moves the guest 1.8 Å or more is given, with any that ends in a well preferred. In 3 of the voids a like guest's result pointed to a much lower path or site, so its path, or its whole structure with this guest in its place, was tried too, with more rounds from any lower start. ", "definitions": "The solution energy is the cell's with the guest, less the host's and that of an atom of the guest's element. Where the host relaxed to a lower state once the guest was taken out, that state is the reference (host_settled_by_eV). The barrier is the path's top over its start, and the top over the element is the sum of those two. Any settling of the glass along the path counts in its top and end. Where the guest's resting place includes the chief moves of a still lower state, which the same cell reached once a guest was taken out in another run, that one is the reference (host_settled_in_another_run_by_eV). An element's reference is its crystal, relaxed in each functional: body-centred cubic Ta. A rate is (kT/h) exp(−barrier/kT), with that prefactor assumed, for a guest that is already at the start. It ignores the hop back, and so is no rate of diffusion. Neighbours lie within 0.45 Å of the sum of the two covalent radii. Charges and volumes are Bader's, and are null where the program warned of unstable basins at or beside the guest, and for Be, whose charges proved erratic. Moments are Hirshfeld's, and in a host that is otherwise no magnet a small one on the cell alone may be an artefact. atoms_near lists those within 3.6 Å of the guest, by their x, y and z from it in Å. band is at the one k-point, and gives each image's distance of the guest from its start in Å, and its energy in eV. Of the other bands, an unfinished one was usually stopped as too high, so its top is no saddle, and one to no well ends under 0.05 eV below its top. band's_warnings are the program's own codes. estimated_change_at_a_relaxed_volume_eV comes from the pressures and the bulk modulus, and isn't included in any value.", "lab_check": "This missed its check. It rests on three loose measurements of Cu's activation energy, with a mark of 25% on average. The last probably includes the energy of solution, and our mean top over the element is 58% under it. We found no value that we could use for amorphous Ta–N, Ta–Si–N, Ti–Si–N, W–N or a carbide. In 32 scored cases in metallic glasses the same barrier was on average 53% off, and too low in all. So these single hops' barriers and rates shouldn't be taken for those of long-range diffusion. No solution energy was checked.", "known_errors": "Sites differ, so in nitrides and carbides a case's mean solution energy has a standard error of about 0.24 eV (34% of its typical size), and its mean barrier one of 0.23 eV (18%). In other hosts those are 0.16 eV (26%) and 0.18 eV (16%). A missed path leaves a barrier too high, and a missed site leaves a solution energy too high and usually its barrier too low. A settling of the glass that no run exposed counts as binding, and leaves a solution energy too low. The later rounds of the search lowered the first round's top by over 0.1 eV in 161 of 791 voids. In 5% of hops the motion across the top is chiefly the host's, so the barrier of the guest's own step may differ. In 15 cases, a search twice as hard from another seed moved 90 solution energies by a mean of 0.24 eV (31% of their mean size): 22 down and 14 up by over 0.1 eV, and at worst by 2.0. It moved 88 barriers by a mean of 0.29 eV (22% of their mean size): 22 down and 24 up by over 0.1 eV, and at worst by 2.5. It moved those 15 cases' mean barriers by a mean of 0.16 eV (12% of their mean size). Going from the one k-point to the mesh moved 1309 barriers of voids and vacancies by a mean of 0.05 eV (5% of their mean size), and a 3×3×3 mesh then moved 16 voids' barriers by a mean of 0.02 eV (1% of their mean size). VASP's r²SCAN, on the same structures, differed from 23 barriers by a mean of 0.005 eV (0.5% of their mean size). The test of a top's order left 13 voids' barriers unchanged, 12 of them in metallic glasses. Three more, in trial cells of nitrides, gave no comparison, as the repeat found a lower start. No larger cell was tried.", "the_host": {"cells": "3 periodic cells with no surface, chosen from four or five for a low energy and no strong Bragg peak, though so small a cell can be partly ordered or demixed. Learned potentials quenched them from the melt (NEP89, under 1 GPa, at about 10 and 200 K/ps; PET-MAD-S 1.6 at about 400 K/ps), with springs to keep hot anions from pairing. The learned PET-MAD-S 1.6 annealed each briefly and kept whichever of 630 or more local disturbances, swaps of unlike atoms among them, lowered it, and r²SCAN relaxed it to about zero stress. Such a glass can still settle further, and a deposited film can be more porous, less pure or crystalline.", "atoms_in_a_cell": {"B": 22, "N": 18, "W": 70}, "in_r²SCAN_without_spin": {"density_g_cm3": 16.06, "one_cell's_rough_bulk_modulus_GPa": 290, "states_at_the_Fermi_level_per_eV_and_atom": 0.43, "mean_Bader_charges_e": {"B": -0.95, "N": -1.54, "W": 0.7}}}, "over_the_voids": {"solution_energy_eV": {"count": 6, "mean": {"PBEsol": -0.18, "RPBE": 0.03}, "r²SCAN's_standard_error": 0.36, "methods'_agreement_beyond_0.05_eV": {"on_each_member's_sign": {"agree": 5, "disagree": 1}, "on_each_pair's_order": {"agree": 15, "disagree": 0}}}, "barrier_eV": {"count": 6, "mean": {"r²SCAN": 2.51, "PBEsol": 2.45, "RPBE": 2.35}, "r²SCAN's_range": [4.01], "r²SCAN's_standard_error": 0.41, "methods'_agreement_beyond_0.05_eV": {"on_each_member's_sign": {"agree": 6, "disagree": 0}, "on_each_pair's_order": {"agree": 15, "disagree": 0}}}, "top_over_the_element_eV": {"count": 6, "mean": {"r²SCAN": 2.44, "PBEsol": 2.27, "RPBE": 2.39}, "r²SCAN's_range": [1.46, 2.94], "r²SCAN's_standard_error": 0.22, "methods'_agreement_beyond_0.05_eV": {"on_each_member's_sign": {"agree": 6, "disagree": 0}, "on_each_pair's_order": {"agree": 12, "disagree": 1, "too_close_to_tell": 2}}}}, "voids": [{"cell": 1, "doubts": ["Some of these results are doubtful; see the notes after them."], "solution_energy_eV": {"r²SCAN": 0.06, "PBEsol": -0.19, "RPBE": 0.22}, "barrier_eV": {"r²SCAN": 2.66, "PBEsol": 2.49, "RPBE": 2.42}, "top_over_the_element_eV": {"r²SCAN": 2.72, "PBEsol": 2.3, "RPBE": 2.64}, "end_over_start_eV": {"r²SCAN": 1.59, "PBEsol": 1.56, "RPBE": 1.44}, "log10_of_the_hop's_rate_per_s": {"100 °C": {"r²SCAN": -23.1, "PBEsol": -20.8, "RPBE": -19.8, "spread": 3.3}, "400 °C": {"r²SCAN": -6.8, "PBEsol": -5.5, "RPBE": -5.0, "spread": 1.8}}, "host_settled_by_eV": {"r²SCAN": 0.64}, "in_r²SCAN": {"start's_distance_from_the_void_Å": 0.6, "at_the_start": {"neighbours": {"N": {"count": 4, "shortest_Å": 2.11, "mean_Å": 2.19}, "W": {"count": 10, "shortest_Å": 2.61, "mean_Å": 2.9}}, "charge_e": 1.37, "volume_Å³": 11.9, "moment_μB": 0.0}, "host_atoms_displaced_over_1_Å_at_the_start": {"B": 1, "N": 2}, "rise_in_the_cell's_pressure_on_insertion_GPa": 2.46, "estimated_change_at_a_relaxed_volume_eV": {"solution_energy": -0.15, "barrier": -0.11}, "at_the_top": {"neighbours": {"B": {"count": 1, "shortest_Å": 2.98, "mean_Å": 2.98}, "N": {"count": 3, "shortest_Å": 2.04, "mean_Å": 2.16}, "W": {"count": 11, "shortest_Å": 2.59, "mean_Å": 3.07}}, "charge_e": 1.35, "volume_Å³": 14.2, "moment_μB": 0.0}, "moving_most_across_the_top": "the guest", "at_the_end": {"neighbours": {"B": {"count": 2, "shortest_Å": 2.54, "mean_Å": 2.75}, "N": {"count": 2, "shortest_Å": 2.07, "mean_Å": 2.07}, "W": {"count": 9, "shortest_Å": 2.58, "mean_Å": 2.97}}, "charge_e": 1.24, "volume_Å³": 14.3, "moment_μB": 0.0}, "jump_Å": 2.14, "neighbours_left_behind": 6, "other_atoms_that_moved_over_1_Å": ["W 2.0", "N 1.4"], "band": [[0.0, 0.0], [0.2, 1.28], [0.1, 1.44], [0.2, 0.89], [0.3, 1.3], [0.4, 1.84], [0.4, 2.19], [0.9, 2.63], [1.5, 2.21], [2.0, 1.6], [2.1, 1.49]], "other_bands'_tops_eV": ["3.32", "3.13 (unfinished)", "3.22 (unfinished)", "3.32 (unfinished)", "3.78 (unfinished)"], "moved_with_spin": false, "rise_in_the_cell's_pressure_from_start_to_top_GPa": 0.97}, "notes_on_the_results": {"doubts": ["The host settled by 0.6 eV around this guest, so its cell is no longer quite the one that other guests met."]}}, {"cell": 1, "solution_energy_eV": {"r²SCAN": -0.28, "PBEsol": -0.31, "RPBE": -0.14}, "barrier_eV": {"r²SCAN": 1.73, "PBEsol": 1.6, "RPBE": 1.7}, "top_over_the_element_eV": {"r²SCAN": 1.46, "PBEsol": 1.28, "RPBE": 1.57}, "end_over_start_eV": {"r²SCAN": 0.87, "PBEsol": 0.88, "RPBE": 0.93}, "log10_of_the_hop's_rate_per_s": {"100 °C": {"r²SCAN": -10.5, "PBEsol": -8.7, "RPBE": -10.1, "spread": 1.8}, "400 °C": {"r²SCAN": 0.2, "PBEsol": 1.2, "RPBE": 0.4, "spread": 1.0}}, "in_r²SCAN": {"start's_distance_from_the_void_Å": 2.8, "at_the_start": {"neighbours": {"B": {"count": 1, "shortest_Å": 2.37, "mean_Å": 2.37}, "N": {"count": 2, "shortest_Å": 2.02, "mean_Å": 2.03}, "W": {"count": 9, "shortest_Å": 2.53, "mean_Å": 2.84}}, "charge_e": 1.17, "volume_Å³": 12.4, "moment_μB": 0.0, "atoms_near": "N 0.45 -0.63 -1.86; N -1.25 1.41 0.81; B 1.12 -1.51 1.45; W -0.89 -2.23 0.81; W 1.41 1.37 -1.78; W 0.63 2.36 1.13; W 2.67 0.09 0.46; W -2.79 0.33 -0.10; W 1.54 -2.20 -0.90; W -1.45 0.15 2.49; W -1.44 -0.15 -2.54; N -0.43 1.90 -2.54; N -1.09 -3.00 -0.97; W 1.71 0.19 3.11"}, "host_atoms_displaced_over_1_Å_at_the_start": {}, "rise_in_the_cell's_pressure_on_insertion_GPa": 3.6, "estimated_change_at_a_relaxed_volume_eV": {"solution_energy": -0.2, "barrier": 0.08}, "at_the_top": {"neighbours": {"B": {"count": 1, "shortest_Å": 2.55, "mean_Å": 2.55}, "N": {"count": 3, "shortest_Å": 2.04, "mean_Å": 2.21}, "W": {"count": 11, "shortest_Å": 2.58, "mean_Å": 3.1}}, "charge_e": 1.38, "volume_Å³": 12.7, "moment_μB": 0.0, "atoms_near": "N -0.04 0.74 1.90; N 0.77 -1.54 -1.46; N -0.01 0.77 -2.20; B 0.11 2.54 -0.07; W 1.99 0.24 -1.62; W -2.48 -0.81 0.08; W 1.77 1.58 1.12; W -1.03 -1.25 -2.35; B 1.31 -2.11 1.68; W -0.73 -1.00 2.73; W -0.60 -2.97 0.77; W -2.01 1.36 2.11; W 3.10 -0.91 0.74; N -3.01 0.96 -1.11; W 1.91 -2.97 -0.48"}, "moving_most_across_the_top": "the guest", "at_the_end": {"neighbours": {"B": {"count": 1, "shortest_Å": 2.19, "mean_Å": 2.19}, "N": {"count": 3, "shortest_Å": 2.07, "mean_Å": 2.2}, "W": {"count": 10, "shortest_Å": 2.56, "mean_Å": 2.98}}, "charge_e": 1.37, "volume_Å³": 12.4, "moment_μB": 0.0}, "jump_Å": 2.21, "neighbours_left_behind": 6, "other_atoms_that_moved_over_1_Å": ["N 1.1"], "band": [[0.0, 0.0], [0.1, 0.33], [0.2, 0.64], [0.3, 0.37], [0.4, 0.57], [0.6, 1.15], [1.2, 1.72], [1.6, 1.63], [2.0, 1.16], [2.2, 0.89]], "other_bands'_tops_eV": ["1.72", "2.95 (unfinished)", "3.76 (unfinished)", "5.03 (unfinished)"], "moved_with_spin": false, "rise_in_the_cell's_pressure_from_start_to_top_GPa": -0.79}}, {"cell": 2, "solution_energy_eV": {"PBEsol": -1.18, "RPBE": -1.04}, "barrier_eV": {"r²SCAN": 4.01, "PBEsol": 3.79, "RPBE": 3.76}, "top_over_the_element_eV": {"r²SCAN": 2.72, "PBEsol": 2.61, "RPBE": 2.72}, "end_over_start_eV": {"r²SCAN": 2.91, "PBEsol": 2.7, "RPBE": 2.7}, "log10_of_the_hop's_rate_per_s": {"100 °C": {"r²SCAN": -41.3, "PBEsol": -38.3, "RPBE": -37.8, "spread": 3.5}, "400 °C": {"r²SCAN": -16.9, "PBEsol": -15.2, "RPBE": -15.0, "spread": 1.9}}, "host_settled_in_another_run_by_eV": {"r²SCAN": 0.15}, "in_r²SCAN": {"start's_distance_from_the_void_Å": 1.2, "at_the_start": {"neighbours": {"B": {"count": 1, "shortest_Å": 2.77, "mean_Å": 2.77}, "N": {"count": 3, "shortest_Å": 2.1, "mean_Å": 2.11}, "W": {"count": 12, "shortest_Å": 2.72, "mean_Å": 3.15}}, "charge_e": 1.62, "volume_Å³": 13.0, "moment_μB": 0.0}, "host_atoms_displaced_over_1_Å_at_the_start": {"B": 1, "N": 1, "W": 1}, "rise_in_the_cell's_pressure_on_insertion_GPa": 3.33, "estimated_change_at_a_relaxed_volume_eV": {"solution_energy": -0.14, "barrier": 0.0}, "at_the_top": {"neighbours": {"B": {"count": 1, "shortest_Å": 2.42, "mean_Å": 2.42}, "N": {"count": 3, "shortest_Å": 2.15, "mean_Å": 2.35}, "W": {"count": 10, "shortest_Å": 2.64, "mean_Å": 2.99}}, "charge_e": 1.27, "volume_Å³": 12.7, "moment_μB": 0.0}, "moving_most_across_the_top": "N, 2.7 Å from the guest", "at_the_end": {"neighbours": {"B": {"count": 1, "shortest_Å": 2.38, "mean_Å": 2.38}, "N": {"count": 3, "shortest_Å": 2.13, "mean_Å": 2.18}, "W": {"count": 10, "shortest_Å": 2.6, "mean_Å": 2.98}}, "charge_e": 1.42, "volume_Å³": 12.3, "moment_μB": 0.0}, "jump_Å": 2.68, "neighbours_left_behind": 10, "other_atoms_that_moved_over_1_Å": ["W 1.9", "N 1.5", "N 1.4", "W 1.2", "B 1.1"], "band": [[0.0, 0.0], [0.0, 0.39], [0.0, 0.54], [0.5, 0.71], [1.1, 1.38], [1.4, 2.44], [1.7, 3.22], [1.9, 3.46], [2.1, 3.73], [2.6, 3.07], [2.7, 2.74]], "other_bands'_tops_eV": ["3.89 (unfinished)", "4.12 (unfinished)", "4.38 (unfinished)", "5.62 (unfinished)", "6.40 (unfinished)", "5.20 (unfinished)"], "moved_with_spin": false, "rise_in_the_cell's_pressure_from_start_to_top_GPa": 0.02}}, {"cell": 2, "took_the_site_of_a_host_atom": "B", "solution_energy_eV": {"r²SCAN": 0.83, "PBEsol": 0.66, "RPBE": 0.78}, "barrier_eV": {"r²SCAN": 2.11, "PBEsol": 2.06, "RPBE": 2.04}, "top_over_the_element_eV": {"r²SCAN": 2.94, "PBEsol": 2.71, "RPBE": 2.82}, "end_over_start_eV": {"r²SCAN": 1.04, "PBEsol": 0.98, "RPBE": 0.95}, "log10_of_the_hop's_rate_per_s": {"100 °C": {"r²SCAN": -15.6, "PBEsol": -14.9, "RPBE": -14.6, "spread": 1.0}, "400 °C": {"r²SCAN": -2.6, "PBEsol": -2.2, "RPBE": -2.1, "spread": 0.5}}, "in_r²SCAN": {"start's_distance_from_the_void_Å": 1.2, "at_the_start": {"neighbours": {"B": {"count": 2, "shortest_Å": 2.47, "mean_Å": 2.48}, "N": {"count": 1, "shortest_Å": 2.29, "mean_Å": 2.29}, "W": {"count": 11, "shortest_Å": 2.59, "mean_Å": 2.9}}, "charge_e": 1.03, "volume_Å³": 13.0, "moment_μB": 0.0}, "host_atoms_displaced_over_1_Å_at_the_start": {"B": 1}, "rise_in_the_cell's_pressure_on_insertion_GPa": 3.15, "estimated_change_at_a_relaxed_volume_eV": {"solution_energy": -0.16, "barrier": -0.06}, "at_the_top": {"neighbours": {"B": {"count": 2, "shortest_Å": 2.56, "mean_Å": 2.67}, "N": {"count": 1, "shortest_Å": 2.28, "mean_Å": 2.28}, "W": {"count": 12, "shortest_Å": 2.52, "mean_Å": 3.08}}, "charge_e": 0.95, "volume_Å³": 14.5, "moment_μB": 0.0}, "moving_most_across_the_top": "the guest", "at_the_end": {"neighbours": {"B": {"count": 1, "shortest_Å": 2.32, "mean_Å": 2.32}, "W": {"count": 10, "shortest_Å": 2.62, "mean_Å": 2.95}}, "charge_e": 0.77, "volume_Å³": 15.3, "moment_μB": 0.0}, "jump_Å": 2.14, "neighbours_left_behind": 8, "other_atoms_that_moved_over_1_Å": ["W 2.0", "W 1.1"], "band": [[0.0, 0.0], [0.0, 0.39], [0.1, 0.37], [0.2, 0.54], [0.3, 0.5], [0.3, 1.64], [0.2, 2.07], [0.5, 2.1], [1.4, 1.87], [2.0, 1.49], [2.1, 1.03]], "other_bands'_tops_eV": ["3.25", "3.60 (unfinished)", "4.82 (unfinished)", "4.93 (unfinished)", "5.65 (unfinished)"], "moved_with_spin": false, "rise_in_the_cell's_pressure_from_start_to_top_GPa": 0.58}}, {"cell": 3, "solution_energy_eV": {"r²SCAN": -0.68, "PBEsol": -0.86, "RPBE": -0.52}, "barrier_eV": {"r²SCAN": 3.25, "PBEsol": 3.27, "RPBE": 2.99}, "top_over_the_element_eV": {"r²SCAN": 2.57, "PBEsol": 2.41, "RPBE": 2.47}, "end_over_start_eV": {"r²SCAN": 2.16, "PBEsol": 2.12, "RPBE": 1.88}, "log10_of_the_hop's_rate_per_s": {"100 °C": {"r²SCAN": -31.1, "PBEsol": -31.3, "RPBE": -27.5, "spread": 3.8}, "400 °C": {"r²SCAN": -11.2, "PBEsol": -11.3, "RPBE": -9.2, "spread": 2.1}}, "in_r²SCAN": {"start's_distance_from_the_void_Å": 0.5, "at_the_start": {"neighbours": {"B": {"count": 1, "shortest_Å": 2.34, "mean_Å": 2.34}, "N": {"count": 4, "shortest_Å": 2.13, "mean_Å": 2.22}, "W": {"count": 10, "shortest_Å": 2.68, "mean_Å": 2.99}}, "charge_e": 1.51, "volume_Å³": 11.9, "moment_μB": 0.0, "atoms_near": "N 0.23 -2.09 0.31; N -0.41 1.95 -0.80; N -1.99 -0.22 -0.96; B -1.48 0.04 1.81; N 2.31 -0.51 -0.38; W 1.31 2.32 0.35; W 1.24 -1.75 -1.68; W -1.73 -2.09 -0.23; W 0.27 -1.39 2.42; W 1.08 1.33 -2.35; W 0.29 1.45 2.71; W 2.69 -0.11 1.53; W -1.65 2.52 0.94; W -1.91 1.44 -2.17; W -3.50 0.28 0.31"}, "host_atoms_displaced_over_1_Å_at_the_start": {"B": 1, "N": 1}, "rise_in_the_cell's_pressure_on_insertion_GPa": 2.11, "estimated_change_at_a_relaxed_volume_eV": {"solution_energy": -0.06, "barrier": -0.13}, "at_the_top": {"neighbours": {"B": {"count": 2, "shortest_Å": 2.44, "mean_Å": 2.58}, "N": {"count": 2, "shortest_Å": 2.05, "mean_Å": 2.06}, "W": {"count": 10, "shortest_Å": 2.56, "mean_Å": 3.06}}, "charge_e": 1.44, "volume_Å³": 13.2, "moment_μB": 0.0, "atoms_near": "N -0.85 -1.59 -0.97; N 0.62 0.85 -1.78; B 0.41 0.44 2.36; W -1.39 -1.08 1.85; W 2.41 0.89 -0.35; B -2.62 0.42 0.65; W -1.11 2.00 1.68; W 0.16 2.74 -0.85; W 0.17 -1.08 -2.77; W 0.35 -3.14 -0.49; W -2.79 -1.33 -1.20; W 2.31 -2.22 0.95; W 1.55 2.47 1.69; W 2.70 -1.46 -1.61; N -1.58 2.52 -1.92"}, "moving_most_across_the_top": "the guest", "at_the_end": {"neighbours": {"B": {"count": 1, "shortest_Å": 2.25, "mean_Å": 2.25}, "N": {"count": 2, "shortest_Å": 2.21, "mean_Å": 2.24}, "W": {"count": 11, "shortest_Å": 2.51, "mean_Å": 3.01}}, "charge_e": 1.23, "volume_Å³": 13.1, "moment_μB": 0.0}, "jump_Å": 2.55, "neighbours_left_behind": 8, "other_atoms_that_moved_over_1_Å": ["W 1.7", "N 1.1", "W 1.0"], "band": [[0.0, 0.0], [0.0, 0.23], [0.3, 1.44], [0.9, 2.73], [1.3, 3.09], [1.4, 3.18], [1.5, 3.28], [1.7, 3.3], [2.1, 2.99], [2.4, 2.6], [2.5, 2.49]], "other_bands'_tops_eV": ["4.33", "4.40", "3.49 (unfinished)", "4.89 (unfinished)"], "moved_with_spin": false, "rise_in_the_cell's_pressure_from_start_to_top_GPa": 1.5}}, {"cell": 3, "barrier_eV": {"PBEsol": 1.5, "RPBE": 1.23}, "end_over_start_eV": {"PBEsol": 0.32, "RPBE": 0.01}, "log10_of_the_hop's_rate_per_s": {"100 °C": {"r²SCAN": -4.5, "PBEsol": -7.3, "RPBE": -3.7, "spread": 3.6}, "400 °C": {"r²SCAN": 3.5, "PBEsol": 1.9, "RPBE": 4.0, "spread": 2.1}}, "in_r²SCAN": {"start's_distance_from_the_void_Å": 0.3, "at_the_start": {"neighbours": {"B": {"count": 2, "shortest_Å": 2.3, "mean_Å": 2.36}, "N": {"count": 3, "shortest_Å": 1.98, "mean_Å": 2.08}, "W": {"count": 9, "shortest_Å": 2.64, "mean_Å": 2.94}}, "charge_e": 1.47, "volume_Å³": 11.2, "moment_μB": 0.0, "atoms_near": "N -1.28 -0.67 1.35; N -0.48 -1.65 -1.20; N -0.93 1.78 0.84; B 1.57 -1.49 0.79; B 0.49 2.00 1.25; W -1.68 1.59 -1.26; W 1.23 2.14 -1.04; W -0.58 -2.57 0.62; W 2.33 -0.56 -1.31; W 2.34 0.60 1.45; W -0.09 -0.42 -2.81; W 0.19 -0.89 2.84; W -2.10 1.09 2.37; N -3.29 1.06 -0.23"}, "host_atoms_displaced_over_1_Å_at_the_start": {}, "rise_in_the_cell's_pressure_on_insertion_GPa": 3.58, "estimated_change_at_a_relaxed_volume_eV": {"solution_energy": -0.19, "barrier": -0.08}, "at_the_top": {"neighbours": {"B": {"count": 1, "shortest_Å": 2.49, "mean_Å": 2.49}, "N": {"count": 4, "shortest_Å": 1.93, "mean_Å": 2.14}, "W": {"count": 12, "shortest_Å": 2.59, "mean_Å": 3.23}}, "charge_e": 1.8, "volume_Å³": 12.0, "moment_μB": 0.0, "atoms_near": "N 0.20 -1.28 1.43; N -1.92 0.74 -0.34; N 0.14 1.47 1.53; N 1.00 -1.88 -1.13; B 1.59 1.38 1.33; W -0.96 0.97 -2.20; W 2.11 1.57 -0.92; W 1.07 -0.77 -2.77; W -1.15 0.76 2.79; B -2.35 -2.02 0.25; W 0.79 -2.98 0.61; W -1.05 -2.66 -1.61; W 0.36 3.32 0.59; W -1.38 -2.00 2.40; W -3.05 -0.67 -1.46; W -3.17 -0.08 1.38; W 1.44 -1.24 2.97; W 3.20 -1.09 -1.04; B 2.81 -1.90 1.06"}, "moving_most_across_the_top": "N, 1.9 Å from the guest", "at_the_end": {"neighbours": {"B": {"count": 1, "shortest_Å": 2.56, "mean_Å": 2.56}, "N": {"count": 4, "shortest_Å": 1.95, "mean_Å": 2.18}, "W": {"count": 9, "shortest_Å": 2.78, "mean_Å": 3.1}}, "charge_e": 1.74, "volume_Å³": 12.5, "moment_μB": 0.0}, "jump_Å": 2.31, "neighbours_left_behind": 7, "other_atoms_that_moved_over_1_Å": ["N 1.6", "W 1.5"], "band": [[0.0, 0.0], [0.2, 0.53], [0.1, 0.22], [0.4, 0.76], [1.0, 1.1], [1.2, 1.35], [1.5, 1.06], [1.9, 0.58], [2.1, 0.35], [2.3, 0.29], [2.3, 0.25]], "other_bands'_tops_eV": ["1.35", "2.23 (unfinished)", "2.52 (unfinished)", "3.07 (unfinished)"], "moved_with_spin": false, "rise_in_the_cell's_pressure_from_start_to_top_GPa": 0.72}}], "run_times": ["a search for paths on the learned potential PET-MAD-S 1.6 (111 atoms): 7,750 s on 16 vCPUs (AMD EPYC).", "r²SCAN relaxations and elastic bands in our DFT code, for a guest in a void, 21 runs (111 atoms): 41 to 99 s each on one H100.", "searches for saddles and their ends with a learned potential, and not DFT, 9 runs (111 atoms): 60 to 140 s each on one shared H100.", "a search for paths on the learned potential PET-MAD-S 1.6, 3 runs (111 atoms): 1,682 to 1,780 s each on 4 vCPUs (AMD EPYC, Intel Xeon).", "searches for lower electronic states, and single points in r²SCAN, PBEsol and RPBE, in our DFT code, 7 runs (110 to 111 atoms): 30 to 90 s each on one H100.", "r²SCAN relaxation of an element's crystal in our DFT code (1 atoms): 11 s on 8 vCPUs (AMD EPYC).", "PBEsol relaxation of an element's crystal in our DFT code (1 atoms): 8 s on 8 vCPUs (AMD EPYC).", "RPBE relaxation of an element's crystal in our DFT code (1 atoms): 9 s on 8 vCPUs (AMD EPYC).", "searches for lower electronic states, and single points in r²SCAN, PBEsol and RPBE, in our DFT code, 3 runs (110 atoms): 34 to 39 s each on one H200."]}